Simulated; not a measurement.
{"formula": "Ta5Rh", "space_group": "C2/m", "property": "electric field gradients and quadrupole couplings", "method": {"name": "r²SCAN", "program": "dft", "known_error": "In our tests on 74 crystals, 83 quadrupole couplings of various elements lay typically 10% from the measured ones, and within 25% four times in five, though small ones can be far off."}, "notes": ["The gradients are for atoms at rest. Vzz is the tensor's principal value of largest size. A coupling is the size of eQVzz/h, for the isotope's tabulated quadrupole moment Q (Stone, IAEA, INDC(NDS)-0833, 2021). A site's number counts its element's sites in the structure's order.", "Spin–orbit coupling is left out, which can move the gradients at and beside Ta. In our tests it moved some heavy elements' by next to nothing, and Bi's in Bi₂Se₃ by over half."], "caution": "Some of these results are doubtful; see the notes after them.", "structure": {"cell": {"a": 10.27, "b": 3.301, "c": 6.435, "beta": 108.91}, "sites": [["Ta", "2a", 0, 0, 0], ["Ta", "4i", 0.3351, 0, 0.1692], ["Ta", "4i", 0.3347, 0, 0.6658], ["Rh", "2c", 0, 0, 0.5]], "relaxed_in": "r²SCAN", "starting_structure": "a calculated one from the Alexandria database"}, "values": {"sites": {"Ta1": {"Vzz_1e21_V_per_m2": 23.4, "asymmetry": 0.03, "Vzz_axis": "along c", "isotope": "181Ta", "quadrupole_coupling_size_MHz": 1796, "highest_NQR_line_MHz": 385}, "Ta2": {"Vzz_1e21_V_per_m2": -2.72, "asymmetry": 0.97, "isotope": "181Ta", "quadrupole_coupling_size_MHz": 209, "highest_NQR_line_MHz": 40.2}, "Ta3": {"Vzz_1e21_V_per_m2": 10.4, "asymmetry": 0.07, "Vzz_axis": "at 58° to its shortest bond (to Ta)", "isotope": "181Ta", "quadrupole_coupling_size_MHz": 801, "highest_NQR_line_MHz": 172}, "Rh": {"Vzz_1e21_V_per_m2": 9.06, "asymmetry": 0.21}}}, "ground_state": {"method": "r²SCAN", "program": "dft", "energy_above_hull_meV_per_atom": 0, "magnetic_order": "none"}, "notes_on_the_results": {"notes": ["By Löwdin's projections, Ta1's d orbitals hold 4.24 electrons, and dxy + dx²−y² − (dxz + dyz)/2 − dz² is −0.03, with z along the axis of Vzz; Ta2's d orbitals hold 4.04 electrons, and dxy + dx²−y² − (dxz + dyz)/2 − dz² is −0.12, with z along the axis of Vzz; Ta3's d orbitals hold 4.07 electrons, and dxy + dx²−y² − (dxz + dyz)/2 − dz² is 0.00, with z along the axis of Vzz. These counts move charge from anions to cations, so they compare only between sites with like neighbours, and to about 0.03 electron. A positive imbalance makes Vzz more positive, but uneven p orbitals, which aren't counted, often outweigh it.", "At Rh, a coarser mesh of k-points may change the gradient by up to a quarter, or by 0.04 × 10²¹ V/m² where it is small.", "Where the asymmetry is near 1, Vzz's sign and axis say little."]}, "run_times": {"this_property": ["r²SCAN single point with electric field gradients, 2 runs (6 atoms): 13 s (1,920 k-points) and 20 s (3,888 k-points) on 16 vCPUs (AMD EPYC).", "r²SCAN single point (6 atoms, 972 k-points): 24 s on 4 vCPUs (AMD EPYC).", "Together these used 10 vCPU-minutes."]}}